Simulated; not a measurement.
{"formula": "ScNi2Si2", "space_group": "P4/nmm", "property": "Bader charges", "method": {"name": "r²SCAN, with Bader's analysis of the density", "program": "our DFT code", "known_error": "In our tests on over 100 crystals, our DFT code's and VASP's mean charges of an element differed by 0.01 e in the median, and by about 0.3 e at most, in perchlorates, where our DFT code's match a calculation with all the electrons."}, "notes": ["Sites are numbered by element in the order of the structure's list, and are given only where an element's atoms differ by 0.05 e or more.", "A Bader charge is not an oxidation state: in a salt it's usually smaller, and in an alloy it also counts how the atoms share the space.", "Our own script averages the atoms' charges, and gives any maximum of the density on a bond between two like atoms of a non-metal or metalloid to those atoms.", "Electrons between the atoms, as in an electride, count as an atom's unless the density has a maximum there."], "structure": {"origin_choice": 2, "cell": {"a": 3.786, "c": 9.49}, "sites": [["Sc", "2c", 0.25, 0.25, 0.25], ["Ni", "2a", 0.75, 0.25, 0], ["Ni", "2c", 0.25, 0.25, 0.6316], ["Si", "2b", 0.75, 0.25, 0.5], ["Si", "2c", 0.25, 0.25, 0.866]], "relaxed_in": "r²SCAN", "starting_structure": "a calculated one from the Alexandria database"}, "values": {"mean_charges_e": {"Sc": 1.64, "Ni": -0.95, "Si": 0.13}, "charges_of_unlike_sites_e": {"Ni1": -0.62, "Ni2": -1.27, "Si1": 0.3, "Si2": -0.05}, "mean_basin_volumes_Å3": {"Sc": 10.8, "Ni": 14.7, "Si": 13.9}}, "ground_state": {"method": "r²SCAN", "program": "our DFT code", "energy_above_hull_meV_per_atom": 0, "magnetic_order": "none"}, "run_times": {"this_property": ["Our DFT code, r²SCAN single point with Bader charges (10 atoms, 784 k-points): 41 s on 4 vCPUs (AMD EPYC)."]}}